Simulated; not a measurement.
{"series": "on several surfaces: ZnEt₂ dissociates at its bond to Et", "what_changes": "the surface", "about": "These values are gathered from the members' own records, and the series may have further members that aren't given here. A pair of members is compared in the methods that have both. The methods disagree on it if two put it in opposite orders, each by more than any stated margin, and it's otherwise too close to tell if one is within that margin. Signs are counted likewise. A percentage is null where the mean size is within the margin. Agreement between methods doesn't show that they're right.", "quantities": [{"quantity": "the barrier from the lowest earlier minimum on the surface to the saddle, in eV"}, {"quantity": "the largest rise on the whole way from the reactants to the products, any desorption included, in eV"}, {"quantity": "the saddle's energy from the gas, in eV"}, {"quantity": "the adsorption energy, in eV", "methods_and_checks": [{"for": ["Mo(110), with half a layer of O in threefold hollows (2×1)", "Ru(0001), with a quarter layer of O in hcp hollows (2×2)", "W(110), with half a layer of O in threefold hollows (2×1)", "bare Ag(111)", "bare Al(111)", "bare Cu(110)", "bare Cu(111)", "bare Mo(110)", "bare Nb(110)", "bare Ta(110)", "bare TiN(100)", "bare W(110)", "bare cubic TaN(100), distorted"], "about": "Plane-wave PAW DFT on slabs in the DFT code, with no zero-point terms. A learned potential proposed the structures, r²SCAN+rVV10 converged them, and any other method is a single point on those. This sort of step missed our check against measurements. Against 10 barriers from the gas to the dissociation of H₂, CH₄ and NH₃ on elemental metals, derived from experiments, r²SCAN+rVV10 was off by 0.34 eV on average (55% of their mean size), and too low in 9. Of 24 differences over 0.3 eV between those cases, r²SCAN+rVV10 had the right sign in 24, and was off by 0.26 eV (35%) on average. Most of the references are for a rigid face, where ours relaxes. That of H₂ on Ru is on the way in from the gas, where ours is a later saddle. No precursor was checked. RPBE has no dispersion term, so can put a state that dispersion binds, as it does a large adsorbed molecule, far too high. The methods' agreement is therefore also counted without it."}, {"for": ["a free monolayer of MoS₂, with one top S in 16 missing", "bare GaAs(110)", "bare Ge(100), with buckled dimers (p(2×2))", "bare InAs(110)", "bare InP(110)", "bare MgO(100)", "bare monoclinic WO₃(001)", "bare rutile TiO₂(110)", "bare wurtzite ZnO(10-10)"], "about": "Plane-wave PAW DFT on slabs in the DFT code, with no zero-point terms. A learned potential proposed the structures, r²SCAN+rVV10 converged them, and any other method is a single point on those. This sort of step missed our check against measurements. Against 2 measured activation energies of water's and methanol's sticking on Si(001), with zero-point terms added, r²SCAN+rVV10 was off by 0.45 eV on average (123% of their mean size), and too low in each. On the same structures the error was 0.27 eV (74%) in HSE06-D3(BJ), 0.33 eV (92%) in rev-vdW-DF2, 0.15 eV (40%) in RPBE. An apparent activation energy of sticking is only a rough measure of the saddle's energy from the gas. No precursor was checked. RPBE has no dispersion term, so can put a state that dispersion binds, as it does a large adsorbed molecule, far too high. The methods' agreement is therefore also counted without it."}, {"for": ["bare RuO₂(110)", "bare Ti(0001)"], "about": "Plane-wave PAW DFT on slabs in the DFT code, with no zero-point terms. A learned potential proposed the structures, r²SCAN+rVV10 converged them, and any other method is a single point on those. This sort of step missed our check against measurements. Against 10 barriers from the gas to the dissociation of H₂, CH₄ and NH₃ on elemental metals, derived from experiments, r²SCAN+rVV10 was off by 0.34 eV on average (55% of their mean size), and too low in 9. Of 24 differences over 0.3 eV between those cases, r²SCAN+rVV10 had the right sign in 24, and was off by 0.26 eV (35%) on average. Most of the references are for a rigid face, where ours relaxes. That of H₂ on Ru is on the way in from the gas, where ours is a later saddle. No precursor was checked. The methods' agreement is therefore also counted without them."}], "members": [{"member": "Mo(110), with half a layer of O in threefold hollows (2×1)", "r²SCAN+rVV10": -1.28, "rev-vdW-DF2": -0.97, "RPBE": 0.48}, {"member": "Ru(0001), with a quarter layer of O in hcp hollows (2×2)", "note": "Its own record lists a doubt.", "r²SCAN+rVV10": -1.51, "rev-vdW-DF2": -1.12, "RPBE": 0.39}, {"member": "W(110), with half a layer of O in threefold hollows (2×1)", "r²SCAN+rVV10": -1.33, "rev-vdW-DF2": -0.98, "RPBE": 0.5}, {"member": "a free monolayer of MoS₂, with one top S in 16 missing", "note": "Its own record lists a doubt.", "r²SCAN+rVV10": -0.6, "HSE06-D3(BJ)": -0.83, "rev-vdW-DF2": -0.54, "RPBE": 0.37}, {"member": "bare Ag(111)", "r²SCAN+rVV10": -0.99, "rev-vdW-DF2": -0.63, "RPBE": 0.54}, {"member": "bare Al(111)", "r²SCAN+rVV10": -0.76, "RPBE": 0.33}, {"member": "bare Cu(110)", "r²SCAN+rVV10": -2.02, "rev-vdW-DF2": -1.38, "RPBE": -0.01}, {"member": "bare Cu(111)", "r²SCAN+rVV10": -1.17, "rev-vdW-DF2": -0.75, "RPBE": 0.46}, {"member": "bare GaAs(110)", "r²SCAN+rVV10": -0.99, "HSE06-D3(BJ)": -1.12, "rev-vdW-DF2": -0.64, "RPBE": 0.56, "ωB97M-V": -0.97}, {"member": "bare Ge(100), with buckled dimers (p(2×2))", "r²SCAN+rVV10": -0.88, "HSE06-D3(BJ)": -0.91, "rev-vdW-DF2": -0.65, "RPBE": 0.42}, {"member": "bare InAs(110)", "r²SCAN+rVV10": -1.01, "HSE06-D3(BJ)": -1.13, "rev-vdW-DF2": -0.69, "RPBE": 0.42, "ωB97M-V": -1.02}, {"member": "bare InP(110)", "r²SCAN+rVV10": -1.19, "HSE06-D3(BJ)": -1.28, "rev-vdW-DF2": -0.81, "RPBE": 0.36, "ωB97M-V": -1.16}, {"member": "bare MgO(100)", "r²SCAN+rVV10": -0.94, "HSE06-D3(BJ)": -1.18, "rev-vdW-DF2": -0.62, "RPBE": 0.32, "ωB97M-V": -0.9}, {"member": "bare Mo(110)", "note": "Its own record lists a doubt.", "r²SCAN+rVV10": -2.04, "rev-vdW-DF2": -1.67, "RPBE": -0.35}, {"member": "bare Nb(110)", "r²SCAN+rVV10": -1.81, "rev-vdW-DF2": -1.49, "RPBE": -0.38}, {"member": "bare RuO₂(110)", "note": "Its own record lists a doubt.", "r²SCAN+rVV10": -1.69, "rev-vdW-DF2": -1.36, "RPBE": 0.28}, {"member": "bare Ta(110)", "r²SCAN+rVV10": -2.03, "rev-vdW-DF2": -1.6, "RPBE": -0.56}, {"member": "bare Ti(0001)", "note": "Its own record lists a doubt. The program warned of one of its states in rev-vdW-DF2.", "r²SCAN+rVV10": -1.89, "rev-vdW-DF2": -2.14, "RPBE": -0.84}, {"member": "bare TiN(100)", "r²SCAN+rVV10": -1.27, "rev-vdW-DF2": -0.92, "RPBE": 0.35}, {"member": "bare W(110)", "r²SCAN+rVV10": -2.23, "rev-vdW-DF2": -1.78, "RPBE": -0.48}, {"member": "bare cubic TaN(100), distorted", "note": "Its own record lists a doubt.", "r²SCAN+rVV10": -1.61, "rev-vdW-DF2": -1.14, "RPBE": 0.36}, {"member": "bare monoclinic WO₃(001)", "note": "Its own record lists a doubt.", "r²SCAN+rVV10": -1.06, "HSE06-D3(BJ)": -1.05, "rev-vdW-DF2": -0.77, "RPBE": 0.57}, {"member": "bare rutile TiO₂(110)", "r²SCAN+rVV10": -1.03, "HSE06-D3(BJ)": -1.12, "rev-vdW-DF2": -0.75, "RPBE": 0.53}, {"member": "bare wurtzite ZnO(10-10)", "note": "Its own record lists a doubt.", "r²SCAN+rVV10": -1.8, "HSE06-D3(BJ)": -1.8, "rev-vdW-DF2": -1.35, "RPBE": -0.18}]}, {"quantity": "the reaction energy, in eV", "methods_and_checks": [{"for": ["Mo(110), with half a layer of O in threefold hollows (2×1)", "Ru(0001), with a quarter layer of O in hcp hollows (2×2)", "W(110), with half a layer of O in threefold hollows (2×1)", "bare Ag(111)", "bare Al(111)", "bare Cu(100)", "bare Cu(110)", "bare Cu(111)", "bare Ir(111)", "bare Mo(110)", "bare Nb(110)", "bare Pt(111)", "bare Re(0001)", "bare Rh(111)", "bare Ru(0001)", "bare Ta(110)", "bare TiN(100)", "bare W(110)", "bare cubic TaN(100), distorted"], "about": "Plane-wave PAW DFT on slabs in the DFT code, with no zero-point terms. A learned potential proposed the structures, r²SCAN+rVV10 converged them, and any other method is a single point on those. This sort of step missed our check against measurements. Against 10 barriers from the gas to the dissociation of H₂, CH₄ and NH₃ on elemental metals, derived from experiments, r²SCAN+rVV10 was off by 0.34 eV on average (55% of their mean size), and too low in 9. Of 24 differences over 0.3 eV between those cases, r²SCAN+rVV10 had the right sign in 24, and was off by 0.26 eV (35%) on average. Most of the references are for a rigid face, where ours relaxes. That of H₂ on Ru is on the way in from the gas, where ours is a later saddle. No precursor was checked. RPBE has no dispersion term, so can put a state that dispersion binds, as it does a large adsorbed molecule, far too high. The methods' agreement is therefore also counted without it."}, {"for": ["a free monolayer of MoS₂, with one top S in 16 missing", "bare AlN(10-10)", "bare GaAs(110)", "bare Ge(100), with buckled dimers (p(2×2))", "bare InAs(110)", "bare InP(110)", "bare monoclinic WO₃(001)", "bare rutile TiO₂(110)", "bare wurtzite ZnO(10-10)"], "about": "Plane-wave PAW DFT on slabs in the DFT code, with no zero-point terms. A learned potential proposed the structures, r²SCAN+rVV10 converged them, and any other method is a single point on those. This sort of step missed our check against measurements. Against 2 measured activation energies of water's and methanol's sticking on Si(001), with zero-point terms added, r²SCAN+rVV10 was off by 0.45 eV on average (123% of their mean size), and too low in each. On the same structures the error was 0.27 eV (74%) in HSE06-D3(BJ), 0.33 eV (92%) in rev-vdW-DF2, 0.15 eV (40%) in RPBE. An apparent activation energy of sticking is only a rough measure of the saddle's energy from the gas. No precursor was checked. RPBE has no dispersion term, so can put a state that dispersion binds, as it does a large adsorbed molecule, far too high. The methods' agreement is therefore also counted without it."}, {"for": ["bare Co(0001)", "bare Ni(111)", "bare Pd(111)", "bare RuO₂(110)", "bare Ti(0001)"], "about": "Plane-wave PAW DFT on slabs in the DFT code, with no zero-point terms. A learned potential proposed the structures, r²SCAN+rVV10 converged them, and any other method is a single point on those. This sort of step missed our check against measurements. Against 10 barriers from the gas to the dissociation of H₂, CH₄ and NH₃ on elemental metals, derived from experiments, r²SCAN+rVV10 was off by 0.34 eV on average (55% of their mean size), and too low in 9. Of 24 differences over 0.3 eV between those cases, r²SCAN+rVV10 had the right sign in 24, and was off by 0.26 eV (35%) on average. Most of the references are for a rigid face, where ours relaxes. That of H₂ on Ru is on the way in from the gas, where ours is a later saddle. No precursor was checked. The methods' agreement is therefore also counted without them."}], "members": [{"member": "Mo(110), with half a layer of O in threefold hollows (2×1)", "r²SCAN+rVV10": -1.89, "rev-vdW-DF2": -1.62, "RPBE": -0.23}, {"member": "Ru(0001), with a quarter layer of O in hcp hollows (2×2)", "note": "Its own record lists a doubt. In RPBE another of its products lies lower.", "r²SCAN+rVV10": -2.19, "rev-vdW-DF2": -1.84, "RPBE": -0.31}, {"member": "W(110), with half a layer of O in threefold hollows (2×1)", "r²SCAN+rVV10": -2.12, "rev-vdW-DF2": -1.79, "RPBE": -0.38}, {"member": "a free monolayer of MoS₂, with one top S in 16 missing", "note": "Its own record lists a doubt.", "r²SCAN+rVV10": 0.3, "HSE06-D3(BJ)": -0.25, "rev-vdW-DF2": 0.48, "RPBE": 2.09}, {"member": "bare Ag(111)", "r²SCAN+rVV10": -0.68, "rev-vdW-DF2": -0.44, "RPBE": 0.68}, {"member": "bare Al(111)", "r²SCAN+rVV10": -1.15, "rev-vdW-DF2": -1.08, "RPBE": -0.16}, {"member": "bare AlN(10-10)", "note": "Its own record lists a doubt.", "r²SCAN+rVV10": -2.84, "HSE06-D3(BJ)": -3.05, "rev-vdW-DF2": -2.47, "RPBE": -1.21, "ωB97M-V": -2.89}, {"member": "bare Co(0001)", "r²SCAN+rVV10": -2.31, "rev-vdW-DF2": -1.92, "RPBE": -0.56}, {"member": "bare Cu(100)", "note": "Its own record lists a doubt.", "r²SCAN+rVV10": -1.8, "rev-vdW-DF2": -1.29, "RPBE": -0.09}, {"member": "bare Cu(110)", "r²SCAN+rVV10": -2.23, "rev-vdW-DF2": -1.69, "RPBE": -0.47}, {"member": "bare Cu(111)", "r²SCAN+rVV10": -1.55, "rev-vdW-DF2": -1.07, "RPBE": 0.12}, {"member": "bare GaAs(110)", "r²SCAN+rVV10": -1.58, "HSE06-D3(BJ)": -1.81, "rev-vdW-DF2": -1.29, "RPBE": -0.34, "ωB97M-V": -1.63}, {"member": "bare Ge(100), with buckled dimers (p(2×2))", "r²SCAN+rVV10": -2.41, "HSE06-D3(BJ)": -2.53, "rev-vdW-DF2": -1.97, "RPBE": -1.09}, {"member": "bare InAs(110)", "r²SCAN+rVV10": -1.33, "HSE06-D3(BJ)": -1.53, "rev-vdW-DF2": -1.04, "RPBE": -0.13, "ωB97M-V": -1.4}, {"member": "bare InP(110)", "r²SCAN+rVV10": -1.55, "HSE06-D3(BJ)": -1.73, "rev-vdW-DF2": -1.3, "RPBE": -0.36, "ωB97M-V": -1.58}, {"member": "bare Ir(111)", "r²SCAN+rVV10": -2.88, "rev-vdW-DF2": -2.46, "RPBE": -1.15}, {"member": "bare Mo(110)", "note": "Its own record lists a doubt.", "r²SCAN+rVV10": -2.92, "rev-vdW-DF2": -2.57, "RPBE": -1.23}, {"member": "bare Nb(110)", "r²SCAN+rVV10": -2.9, "rev-vdW-DF2": -2.52, "RPBE": -1.33}, {"member": "bare Ni(111)", "r²SCAN+rVV10": -2.33, "rev-vdW-DF2": -2.02, "RPBE": -0.63}, {"member": "bare Pd(111)", "note": "Its own record lists a doubt.", "r²SCAN+rVV10": -2.71, "rev-vdW-DF2": -2.42, "RPBE": -1.05}, {"member": "bare Pt(111)", "note": "Its own record lists a doubt.", "r²SCAN+rVV10": -3.34, "rev-vdW-DF2": -2.86, "RPBE": -1.56}, {"member": "bare Re(0001)", "r²SCAN+rVV10": -2.94, "rev-vdW-DF2": -2.46, "RPBE": -1.08}, {"member": "bare Rh(111)", "note": "Its own record lists a doubt.", "r²SCAN+rVV10": -2.62, "rev-vdW-DF2": -2.27, "RPBE": -0.93}, {"member": "bare Ru(0001)", "r²SCAN+rVV10": -2.73, "rev-vdW-DF2": -2.37, "RPBE": -1.01}, {"member": "bare RuO₂(110)", "r²SCAN+rVV10": -3.33, "rev-vdW-DF2": -2.91, "RPBE": -1.13}, {"member": "bare Ta(110)", "r²SCAN+rVV10": -3.24, "rev-vdW-DF2": -2.68, "RPBE": -1.58}, {"member": "bare Ti(0001)", "note": "Its own record lists a doubt. The program warned of one of its states in rev-vdW-DF2.", "r²SCAN+rVV10": -2.95, "rev-vdW-DF2": -3.0, "RPBE": -1.84}, {"member": "bare TiN(100)", "rev-vdW-DF2": -0.33, "RPBE": 1.14}, {"member": "bare W(110)", "r²SCAN+rVV10": -3.15, "rev-vdW-DF2": -2.66, "RPBE": -1.33}, {"member": "bare cubic TaN(100), distorted", "note": "Its own record lists a doubt. The program warned of one of its states in rev-vdW-DF2 and RPBE.", "r²SCAN+rVV10": -1.69, "rev-vdW-DF2": -1.29, "RPBE": -0.15}, {"member": "bare monoclinic WO₃(001)", "note": "Its own record lists a doubt. On a finer k-mesh, r²SCAN+rVV10 gives -2.08 eV. The program warned of one of its states in HSE06-D3(BJ).", "r²SCAN+rVV10": -1.96, "HSE06-D3(BJ)": -1.55, "rev-vdW-DF2": -1.61, "RPBE": 0.21}, {"member": "bare rutile TiO₂(110)", "r²SCAN+rVV10": -1.47, "HSE06-D3(BJ)": -1.65, "rev-vdW-DF2": -1.07, "RPBE": 0.35}, {"member": "bare wurtzite ZnO(10-10)", "note": "Its own record lists a doubt.", "r²SCAN+rVV10": -1.83, "HSE06-D3(BJ)": -1.73, "rev-vdW-DF2": -1.48, "RPBE": -0.35}]}]}